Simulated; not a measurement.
{"formula": "C24H36N2O6S2", "space_group": "P-1", "property": "Bader charges", "method": {"name": "r²SCAN+rVV10, with Bader's analysis of the density", "program": "our DFT code", "known_error": "In our tests on over 100 crystals, our DFT code's and VASP's mean charges of an element differed by 0.01 e in the median, and by about 0.3 e at most, in perchlorates, where our DFT code's match a calculation with all the electrons."}, "notes": ["Sites are numbered by element in the order of the structure's list, and are given only where an element's atoms differ by 0.05 e or more.", "A Bader charge is not an oxidation state: in a salt it's usually smaller, and in an alloy it also counts how the atoms share the space.", "Our own script averages the atoms' charges, and gives any maximum of the density on a bond between two like atoms of a non-metal or metalloid to those atoms.", "The remaining notes are on the crystal's structure and ground state.", "In a crystal of molecules, the gap in r²SCAN+rVV10 was typically 35 to 45% narrower than by G₀W₀ in our tests."], "values": {"mean_charges_e": {"C": 0.0, "H": 0.11, "O": -1.41, "N": -1.15, "S": 3.41}, "charges_of_unlike_sites_e": {"C1": 0.04, "C2": 0.3, "C3": 0.02, "C4": 0.02, "C5": -0.02, "C6": -0.03, "C7": -0.04, "C8": -0.02, "C9": -0.03, "C10": -0.01, "C11": -0.01, "C12": -0.2, "H1": 0.05, "H2": 0.06, "H3": -0.03, "H4": -0.01, "H5": 0.06, "H6": 0.06, "H7": 0.02, "H8": 0.09, "H9": 0.5, "H10": -0.01, "H11": 0.01, "H12": 0.0, "H13": 0.02, "H14": 0.1, "H15": 0.01, "H16": 0.51, "H17": 0.01, "H18": 0.51}, "mean_basin_volumes_Å3": {"C": 9.9, "H": 6.1, "O": 17.7, "N": 12.8, "S": 5.0}}, "structure": {"cell": {"a": 5.613, "b": 7.469, "c": 15.014, "alpha": 77.89, "beta": 81.48, "gamma": 86.08}, "sites": [["C", "2i", 0.0119, 0.0459, 0.3512], ["C", "2i", 0.0473, 0.8087, 0.9074], ["C", "2i", 0.08, 0.0868, 0.2473], ["C", "2i", 0.1326, 0.8486, 0.805], ["C", "2i", 0.2322, 0.985, 0.3997], ["C", "2i", 0.2426, 0.4686, 0.3559], ["C", "2i", 0.2806, 0.4111, 0.5207], ["C", "2i", 0.3136, 0.3611, 0.6866], ["C", "2i", 0.329, 0.54, 0.2666], ["C", "2i", 0.3713, 0.4802, 0.4291], ["C", "2i", 0.403, 0.4296, 0.5926], ["C", "2i", 0.4444, 0.3765, 0.7544], ["H", "2i", 0.0611, 0.3128, 0.0717], ["H", "2i", 0.0613, 0.0752, 0.073], ["H", "2i", 0.0791, 0.8329, 0.6268], ["H", "2i", 0.1228, 0.0598, 0.6294], ["H", "2i", 0.071, 0.4032, 0.3727], ["H", "2i", 0.1104, 0.3429, 0.5361], ["H", "2i", 0.1652, 0.9639, 0.2252], ["H", "2i", 0.1411, 0.2967, 0.7044], ["H", "2i", 0.1859, 0.7564, 0.0307], ["H", "2i", 0.2183, 0.1905, 0.2284], ["H", "2i", 0.2221, 0.7258, 0.7842], ["H", "2i", 0.1878, 0.9478, 0.4743], ["H", "2i", 0.2664, 0.955, 0.7888], ["H", "2i", 0.2267, 0.5345, 0.2115], ["H", "2i", 0.3225, 0.8661, 0.3758], ["H", "2i", 0.3514, 0.661, 0.9504], ["H", "2i", 0.3628, 0.0933, 0.384], ["H", "2i", 0.3588, 0.8898, 0.9456], ["O", "2i", 0.08, 0.2622, 0.8753], ["O", "2i", 0.3877, 0.4292, 0.9212], ["O", "2i", 0.4772, 0.1192, 0.8986], ["N", "2i", 0.2524, 0.7768, 0.962], ["S", "2i", 0.3367, 0.2899, 0.8718]], "relaxed_in": "r²SCAN+rVV10", "starting_structure": "a measured one from the Crystallography Open Database"}, "ground_state": {"method": "r²SCAN+rVV10", "program": "our DFT code", "energy_above_hull_meV_per_atom": 113, "magnetic_order": "none"}, "notes_on_the_results": {"notes": ["The remaining notes are on the crystal's structure and ground state.", "Its volume ends 5% smaller than in the measured structure from which it began. The calculation leaves out thermal and zero-point expansion."]}, "run_times": {"this_property": ["Our DFT code, r²SCAN+rVV10 single point with Bader charges (70 atoms, 72 k-points): 30 s on 16 vCPUs (AMD EPYC)."]}}